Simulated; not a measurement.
{"formula": "AlTe", "space_group": "P6_3/mmc", "property": "relaxed structure and formation energy", "method": {"name": "r²SCAN+rVV10", "program": "dft", "known_error": "On layered crystals in our tests, it missed measured formation enthalpies by 0.08 eV per atom and volumes by 1.9% on average. Its competing phases and elements may have used any of our builds. Put on one zero, their energies agreed within 0.13 meV per atom in nine of ten, but about one magnetic run in fifty ended in another state."}, "notes": ["The values with spin–orbit coupling rest on a further run, with no atom moved. All the others leave it out.", "The hull is built from a list of measured and predicted phases of these elements, in the same method. Most of those were relaxed by a learned potential and then loosely by DFT, which in a few left the potential's cell as it was.", "The formation energy is relative to fcc Al and trigonal Te.", "Without spin–orbit coupling, a narrow gap in r²SCAN+rVV10 of a compound of Sb, Te, Hg or Tl can be too wide as well as too narrow."], "caution": "Some of these results are doubtful; see the notes after them.", "structure": {"cell": {"a": 4.08, "c": 17.404}, "sites": [["Al", "4f", "1/3", "2/3", 0.1764], ["Te", "4f", "1/3", "2/3", 0.6035]], "relaxed_in": "r²SCAN+rVV10", "before_relaxation": {"source": "a calculated one, made by putting other elements into a structure from the Materials Project or the Crystallography Open Database and relaxing it with the learned potential PET-OMat", "space_group": "P6_3/mmc", "cell": {"a": 4.133, "c": 19.143}, "sites": [["Al", "4f", "1/3", "2/3", 0.1826], ["Te", "4f", "1/3", "2/3", 0.6164]]}}, "values": {"formation_energy_eV_per_atom": -0.44, "energy_above_hull_meV_per_atom": 2, "cohesive_energy_eV_per_atom": 3.56, "band_gap_eV": 1.08, "gap_is_direct": false, "least_direct_gap_eV": 2.23, "density_g_per_cm3": 4.09, "volume_Å3_per_atom": 31.35, "magnetic_order": "none", "formation_energy_with_spin_orbit_eV_per_atom": -0.431, "band_gap_with_spin_orbit_eV": 0.99, "least_direct_gap_with_spin_orbit_eV": 2.17, "dimensions_of_bonding": 2, "is_polar": false, "nearest_neighbours_Å": {"Al–Al": 2.56, "Al–Te": 2.67}, "neighbours": {"Al": "1 Al at 2.56 Å and 3 Te at 2.67 Å [AlTe₃, with angles of 99°]", "Te": "3 Al at 2.67 Å"}, "lowest_mixture_of_other_formulas": [{"formula": "Al7Te10", "space_group": "R32", "share_of_atoms": 0.85, "formation_energy_eV_per_atom": -0.52, "structure_is_from": "the Materials Project"}, {"formula": "Al", "share_of_atoms": 0.15}], "energy_above_that_mixture_meV_per_atom": 2}, "notes_on_the_results": {"notes": ["DFT reaches this structure both by itself and after a learned potential has taken the relaxation's first steps. No distortion of lower symmetry was looked for, except any that an order of spins or orbitals brings, so the crystal may be unstable against one.", "Through its 3 Te, Al shares corners with 6 Al (Al–Te–Al 99°).", "The strongest bonds, judged by their lengths, form layers, and the shortest contact between those is Te–Te at 4.30 Å.", "Another structure of this formula, one built by analogy with a form of GaTe, in space group C2/m, lies 2 meV per atom above the crystal, which counts as a tie, and has nearly the same volume.", "No moments survive from a start with parallel spins.", "The band gap is indirect, from Γ to K. The least direct gap lies at Γ."]}, "run_times": {"relaxation_and_ground_state": ["r²SCAN+rVV10 single point, 3 runs (8 atoms): from 3 s (50 k-points) to 21 s (72 k-points, spin-polarised) on 4 vCPUs (AMD EPYC), summing to 29 s.", "r²SCAN+rVV10 relaxation, 4 runs (8 atoms): from 6 s (25 k-points, 6 steps) to 10 s (243 k-points, 5 steps) on 4 vCPUs, summing to 36 s.", "r²SCAN+rVV10 single point with band energies, 3 runs (8 atoms, 72 k-points): from 9 s (bands at 8 k-points) to 13 s (bands at 47 k-points) on 4 vCPUs (AMD EPYC), summing to 33 s.", "r²SCAN+rVV10+SOC single point with band energies (8 atoms, 50 k-points, bands at 10 k-points): 12 s on 4 vCPUs (Intel Xeon 6975P-C).", "Together these used 7.3 vCPU-minutes."]}}